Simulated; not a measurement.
{"formula": "YOF", "space_group": "Pnma", "property": "quasiparticle band gap", "method": {"name": "G₀W₀ from r²SCAN, without phonons or spin–orbit coupling, but for the values that name the coupling", "program": "dft", "known_error": "In our tests on 11 crystals to which it gave over 7 eV, G₀W₀ from r²SCAN missed the measured band gap by 0.45 eV on average and by up to 0.9, and was too wide in all five oxides and too narrow in three of four fluorides."}, "notes": ["For the gap with spin–orbit coupling, each band edge is moved as the coupling moves it in r²SCAN.", "Excitons absorb light below this gap: by some tens of meV in a covalent semiconductor, by up to several tenths of an eV in an oxide, and by 1 to 4 eV where molecular ions or separate groups, such as NO₂⁻ or VO₄³⁻, hold them.", "The DFT code gives the quasiparticle levels, and our own scripts extrapolate them in plane waves and k-points and interpolate them onto a denser mesh of k-points.", "Coordinates of k are in the reciprocal axes of the conventional cell."], "caution": "Some of these results are doubtful; see the notes after them.", "values": {"band_gap_eV": 7.47, "gap_type": "direct, or nearly so", "valence_top_at": "Γ", "conduction_bottom_at": "Γ", "least_direct_gap_eV": 7.47, "numerical_error_eV": 0.11, "quasiparticle_weight_at_valence_top": 0.79, "quasiparticle_weight_at_conduction_bottom": 0.87, "gap_between_the_same_states_in_r²SCAN_eV": 5.62, "gap_between_the_same_states_with_bare_exchange_eV": 14.7, "band_gap_with_spin_orbit_eV": 7.47, "least_direct_gap_with_spin_orbit_eV": 7.47}, "measured": ["Measured on YOF (R-3m): band gap 7.2 eV (powder)."], "structure": {"cell": {"a": 10.961, "b": 3.697, "c": 4.064}, "sites": [["Y", "4c", 0.1014, 0.25, 0.2467], ["O", "4c", 0.0165, 0.25, 0.7449], ["F", "4c", 0.2736, 0.25, 0.5884]], "relaxed_in": "r²SCAN", "starting_structure": "a calculated one from the Alexandria database"}, "ground_state": {"method": "r²SCAN", "program": "dft", "energy_above_hull_meV_per_atom": 19, "band_gap_eV": 5.62, "magnetic_order": "none"}, "notes_on_the_results": {"notes": ["Those differ slightly, which adds to the error of any difference between the runs, and can by itself fail a check.", "Other k-points, in another valley or along a flat band, lie so near an edge in energy that whether the gap is direct is too close to tell. Taken at face value, the valence band is 0.01 eV lower at the zone-boundary point k = (0.5, 0, 0) than at Γ.", "On 50 k-points, with the screening and the empty bands cut off at 100 eV, G₀W₀'s gap is an unconverged 6.77 eV. Extrapolating the mesh, from 32 and 50 points, changes that by −0.02 eV. Extrapolating the basis, by runs with harder PAW files and cutoffs of up to 260 eV on a coarser mesh, and by a remainder that is fitted to higher cutoffs in small cells, changes it by +0.72 eV. The numerical error is about ±0.11 eV, mostly from the basis.", "Spin–orbit coupling changes r²SCAN's gap by under 0.02 eV.", "The remaining notes are on the crystal's structure and ground state.", "The crystal lies 19 meV per atom above another structure of this formula, a measured one (COD 2106385) in space group R-3m."]}, "run_times": {"this_property": ["G₀W₀@r²SCAN quasiparticle energies with their ground state, 2 runs (12 atoms, 422 bands, 100 eV screening cutoff): 9 s (4 k-points) and 60 s (32 k-points) on 4 vCPUs (AMD EPYC).", "G₀W₀@r²SCAN quasiparticle energies with their ground state (12 atoms, 50 k-points, 422 bands, 100 eV screening cutoff): 27 s on 16 vCPUs (AMD EPYC).", "G₀W₀@r²SCAN quasiparticle energies with their ground state, 3 runs (12 atoms, 4 k-points): from 74 s (450 bands, 105 eV screening cutoff) to 19 min (1,616 bands, 260 eV screening cutoff) on 4 vCPUs (AMD EPYC), summing to 23 min.", "r²SCAN single point with band energies (12 atoms, 60 k-points, bands at 23 k-points): 8 s on 4 vCPUs (AMD EPYC).", "r²SCAN+SOC single point with band energies (12 atoms, 60 k-points, with a search for the band edges over many further k-points): 10 s on 16 vCPUs (AMD EPYC).", "Together these used 1.8 vCPU-hours."]}}